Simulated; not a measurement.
{"formula": "MgCu2", "space_group": "Fd-3m", "property": "relaxed structure and ground state", "method": {"name": "MS2", "program": "VASP 6.6.1", "in_general": "The crystal is relaxed with density functional theory in VASP, a plane-wave PAW code, using MS2, a meta-GGA functional, with spin. DFT starts from a learned potential's guess (PET-MAD or PET-OMat) where that lies near the starting structure, and from the starting structure too where the guess goes far. A few collinear magnetic orders are tried wherever a moment survives, and the relaxation keeps the starting symmetry unless such an order lowers it. All this is at 0 K, for perfectly ordered crystals, without zero-point energy, spin–orbit coupling, a Hubbard U or long-range dispersion forces. VASP gives the energies, forces and stresses, and our own optimiser moves the atoms and the cell, with the stress corrected for the finite cutoff. In our tests, runs on one structure settled in states up to 0.17 eV per atom apart, and volumes were up to 8% too small."}, "values": {"volume_Å3_per_atom": 13.94, "density_g_per_cm3": 6.01, "formation_energy_eV_per_atom": -0.128, "band_gap_eV": 0.0, "magnetic_order": "none"}, "structure": {"origin_choice": 2, "cell": {"a": 6.943}, "sites": [["Mg", "8a", 0.125, 0.125, 0.125], ["Cu", "16d", 0.5, 0.5, 0.5]], "relaxed_in": "MS2", "starting_structure": "a measured one from the Crystallography Open Database", "before_relaxation": {"space_group": "Fd-3m", "origin_choice": 2, "cell": {"a": 7.021}, "sites": [["Mg", "8a", 0.125, 0.125, 0.125], ["Cu", "16d", 0.5, 0.5, 0.5]]}}, "measured": ["Measured at an unlisted temperature: a = 7.021 Å (Zeitschrift für Metallkunde 43, 396, 1952; COD 1524810). The relaxed volume is 3.3% smaller."], "notes_on_the_results": {"notes": ["Relaxed MgCu₂: space group Fd-3m, 6 atoms in the primitive cell, 13.94 Å³ per atom, 6.01 g/cm³", "Neighbours: Mg has 12 Cu at 2.88 Å and 4 Mg at 3.01 Å. Cu has 6 Cu at 2.45 Å and 6 Mg at 2.88 Å [icosahedron].", "Formation energy: −0.128 eV per atom, from hcp Mg (space group P6_3/mmc) and fcc Cu (space group Fm-3m).", "Magnetism: no moments. No lower state came from starting with parallel spins.", "Band gap (MS2): none, so it is a metal. The density of states at the Fermi level, averaged over about 0.1 eV, is 0.39 per eV per atom."]}, "run_times": {"this_calculation": ["VASP, MS2 single point, 4 runs (6 atoms): from 69 s (7×7×7 k-mesh, light settings) to 2.2 min (7×7×7 k-mesh, spin-polarised, light settings) on 4 vCPUs (AMD EPYC), summing to 7.0 min.", "The learned potential PET-OMat, finite-difference Hessian to precondition DFT's relaxation (6 atoms): 8 s on 4 vCPUs (Intel Xeon).", "VASP, MS2 relaxation (6 atoms, 6×6×6 k-mesh, 3 steps): 4.2 min on 4 vCPUs (AMD EPYC).", "VASP, MS2 single point with band energies (6 atoms, 8×8×8 k-mesh, bands at 68 k-points): 4.2 min on 4 vCPUs (AMD EPYC).", "Together these used 62 vCPU-minutes."]}}